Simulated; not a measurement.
{"formula": "WRhP2", "space_group": "P6_3/mmc", "property": "Bader charges", "method": {"name": "r²SCAN, with Bader's analysis of the density", "program": "our DFT code", "known_error": "In our tests on over 100 crystals, our DFT code's and VASP's mean charges of an element differed by 0.01 e in the median, and by about 0.3 e at most, in perchlorates, where our DFT code's match a calculation with all the electrons."}, "notes": ["A Bader charge is not an oxidation state: in a salt it's usually smaller, and in an alloy it also counts how the atoms share the space.", "Our own script averages the atoms' charges, and gives any maximum of the density on a bond between two like atoms of a non-metal or metalloid to those atoms.", "Electrons between the atoms, as in an electride, count as an atom's unless the density has a maximum there.", "The values leave out spin–orbit coupling."], "structure": {"cell": {"a": 3.379, "c": 11.712}, "sites": [["W", "2b", 0, 0, 0.25], ["Rh", "2a", 0, 0, 0], ["P", "4f", "1/3", "2/3", 0.1209]], "relaxed_in": "r²SCAN", "starting_structure": "a calculated one from the Alexandria database"}, "values": {"mean_charges_e": {"W": 1.05, "Rh": 0.0, "P": -0.52}, "mean_basin_volumes_Å3": {"W": 14.1, "Rh": 14.2, "P": 14.8}}, "ground_state": {"method": "r²SCAN", "program": "our DFT code", "energy_above_hull_meV_per_atom": 58, "magnetic_order": "none"}, "run_times": {"this_property": ["Our DFT code, r²SCAN single point with Bader charges (8 atoms, 1,125 k-points): 21 s on 4 vCPUs (AMD EPYC)."]}}